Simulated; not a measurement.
{"formula": "Sb2TeSe5", "space_group": "Cmcm", "property": "plasma frequency and Fermi velocity", "method": {"name": "r²SCAN+rVV10", "program": "The DFT code and BoltzTraP2 26.3.1", "known_error": "In our tests on 28 metals, its plasma frequencies missed the measured ones by 13% in the median and were mostly too high, most of all in the magnets Fe and FeSn, at 1.7 and 2.6 times the measured."}, "notes": ["BoltzTraP2 interpolated the bands from 3752 irreducible k-points. The sums over the Fermi surface are at 300 K, without spin–orbit coupling. The plasma frequency is Drude's, unscreened. All electrons are taken to have one mean free path λ, which isn't calculated. Correlations that make electrons heavier are left out."], "caution": "Some of these results are doubtful; see the notes after them.", "structure": {"cell": {"a": 5.685, "b": 13.475, "c": 13.246}, "sites": [["Sb", "8f", 0, 0.1732, 0.0562], ["Te", "4c", 0, 0.8169, 0.25], ["Se", "4c", 0, 0.2824, 0.25], ["Se", "8f", 0, 0.0515, 0.6132], ["Se", "8f", 0, 0.3344, 0.5568]], "relaxed_in": "r²SCAN+rVV10", "starting_structure": "a calculated one from the Alexandria database"}, "values": {"plasma_frequency_eV": 1.82, "rms_fermi_velocity_1e5_m_per_s": 4.89, "resistivity_times_mean_free_path_1e-16_ohm_m2": 85.3, "lowest_plasma_frequency_eV": 0.43, "highest_plasma_frequency_eV": 3.03, "resistivity_times_mean_free_path_along_best_axis_1e-16_ohm_m2": 32.9, "resistivity_times_mean_free_path_along_worst_axis_1e-16_ohm_m2": 883}, "ground_state": {"method": "r²SCAN+rVV10", "program": "dft", "energy_above_hull_meV_per_atom": 125, "magnetic_order": "none"}, "notes_on_the_results": {"notes": ["The plasma frequency is 3.03 eV along a, 0.76 along c and 0.43 along b, with a root mean square of 1.82. On their own k-mesh, these sums have 0.17 states per eV and atom at the Fermi level.", "The resistivity times λ is 32.9 × 10⁻¹⁶ Ω m² along a, 274 along c and 883 along b, with a harmonic mean of 85.3.", "Its free electrons move almost only along one direction. Such a metal often opens a gap by a Peierls distortion, which needs a larger cell or less symmetry than the relaxation allows."]}, "run_times": {"this_property": ["r²SCAN+rVV10 single point with band energies, 14 runs (16 atoms, 120 k-points): from 16 s (bands at 40 k-points) to 3.6 min (bands at 1,251 k-points) on 16 vCPUs (AMD EPYC), summing to 20 min.", "BoltzTraP2, band interpolation and Boltzmann transport, 5 runs (16 atoms): from 2 s (6 bands, 220 irreducible k-points) to 14 s (7 bands, 1,396 irreducible k-points) on 4 vCPUs (AMD EPYC), summing to 27 s.", "BoltzTraP2, band interpolation and Boltzmann transport (16 atoms, 7 bands, 3,752 irreducible k-points): 35 s on 32 vCPUs (AMD EPYC).", "Together these used 5.6 vCPU-hours."]}}